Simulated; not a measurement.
{"formula": "Sr2ZnSi2O7", "space_group": "P-42_1m", "property": "point defect", "of": {"defect": "Al on Si's site"}, "method": {"name": "r²SCAN supercell at one k-point, searched from several starting structures in PBEsol, corrected for its size, and set against HSE06's band edges", "program": "VASP 6.6.1, with our DFT code for the band edges and the permittivity, and pydefect 0.10.1 for the correction", "known_error": "Twenty-four acceptors' levels were 0.26 eV from measured ones on average, and mostly too deep, and localised holes were up to 0.8 eV too deep; formation energies were 0.5 eV off for Schottky and Frenkel pairs, nearly all in halides, and a like calculation of neutral oxygen vacancies was 0.8 eV off."}, "notes": ["Charges from +3 to −1 were calculated, in a supercell of 48 atoms whose images lie 9.5 Å apart. There, at one mean-value k-point, away from Γ, VASP relaxed 17 defect structures with PBEsol, and then, with r²SCAN, the best at each charge that the defect held. A relaxation stops, often at its first step in the second functional, once it is predicted to gain under 4 meV more in the first or 8 meV in the second, and that gain is counted. One that runs out of steps may have up to 50 meV left. The size correction (after Kumagai and Oba) uses a static permittivity of 6.9 to 8.8 by axis.", "The remaining notes are on the crystal's structure and ground state.", "The gap in r²SCAN is typically 20 to 30% too narrow, by our tests."], "caution": "Some of these results are doubtful; see the notes after them.", "structure": {"cell": {"a": 8.002, "c": 5.169}, "sites": [["Sr", "4e", 0.1655, 0.6655, 0.4931], ["Zn", "2a", 0, 0, 0], ["Si", "4e", 0.3613, 0.8613, 0.0529], ["O", "2c", 0, 0.5, 0.8393], ["O", "4e", 0.3603, 0.8603, 0.7432], ["O", "8f", 0.0799, 0.1903, 0.8012]], "relaxed_in": "r²SCAN", "starting_structure": "a calculated one from the Materials Project"}, "values": {"host_band_gap_eV": 5.81, "stable_charges": [0, -1], "further_charges_may_be_stable": true, "transition_levels": [{"charges": "0/-1", "above_valence_band_eV": 1.59, "below_conduction_band_eV": 4.22, "kind": "hole localised at the defect"}], "formation_energy_with_fermi_level_at_valence_band_top_eV": {"+1": 1.89, "0": 1.6, "-1": 3.19}, "formation_energy_with_fermi_level_in_mid_gap_eV": 0.28, "growth_for_these_energies": {"favours_the_defect": "most", "chemical_potentials_from_elements_at_0_K_eV": {"Al": -6.85, "Si": -7.7}, "in_equilibrium_with": ["O₂ gas at 1000 K and 1 bar", "solid ZnO from the Materials Project", "solid ZnAl₂O₄ from the Materials Project", "solid Sr₂SiO₄ from the Materials Project"]}, "unpaired_electrons": {"0": 1, "-1": 0}, "capture_of_a_carrier": {"charge_before": 0, "captures": "electron", "zero_phonon_line_eV": 4.22, "relaxation_energy_eV": 1.36, "mean_phonon_energy_meV": 53, "huang_rhys_factor": 25.8, "classical_barrier_to_nonradiative_capture_eV": 1.49, "emission_peak_if_radiative_eV": 2.86, "emission_width_at_300_K_eV": 0.72}}, "ground_state": {"method": "r²SCAN", "program": "our DFT code", "energy_above_hull_meV_per_atom": 0, "magnetic_order": "none"}, "notes_on_the_results": {"notes": ["Aligned by the mean electrostatic potential, HSE06's valence-band top lies 0.91 eV below r²SCAN's, and its conduction-band bottom 0.31 eV above r²SCAN's, whose gap is 4.59 eV with the supercell's settings. Unless it is said below, a deep level stays put while those edges move, so its depth changes by that edge's shift.", "At the level (0/−1) the hole is localised on a single O (one with 1 Al and 3 Sr neighbours). Its energy is taken from the orbital that it empties, in the distorted cell with that orbital filled, since r²SCAN would spread it out, and moves with the valence-band top from r²SCAN to HSE06. It isn't known whether the defect can turn positive, since no starting structure put a second hole into the first one's distortion.", "At a charge of −1, it has 4 O at 1.72 to 1.76 Å, where Si had 4 O at 1.60 to 1.67 Å. At a charge of 0 the defect has the localised hole. 85% of its orbital is on one O. The O's bond to Al, of 1.72 Å, lengthens by 0.06 Å, and its 3 bonds to Sr, of 2.48 to 2.60 Å, lengthen by between 0.09 and 0.37 Å. The O moves 0.25 Å relative to those neighbours.", "At a charge of +1 it or the atoms near it can rearrange, but the best such structure that was found misses being stable by 0.29 eV where it comes nearest: it has 5 O at 1.73 to 1.98 Å, where Si had 4 O at 1.60 to 1.67 Å, and lies 0.8 Å off the site, and 2 O atoms have moved 1.0 Å off their sites, and two O have formed a bond of 1.53 Å.", "At a charge of 0 the defect can capture an electron from the conduction-band bottom, which frees 4.22 eV. The atoms then move, by 4.0 amu^½ Å in mass-weighted distance, and give 1.36 eV to phonons, so the emission peaks at 2.86 eV. Of that relaxation, 0.55 eV is the correction for the cell's size, mostly for the ions' polarisation beyond it. The motion and its forces are only those within the cell. By the forces that set off that motion, the phonons' mean energy is 53 meV, and so the Huang–Rhys factor is 26. That makes the band 0.63 eV wide at half its height in the cold, and 0.72 eV at 300 K. The two states' parabolas cross 1.5 eV up, which is the classical barrier to capture without light. Any error in HSE06's gap passes into these energies. Stiff modes rule the phonons' mean energy, so the Huang–Rhys factor is a lower bound. In our tests in GaN, this method's emission peaks were 0.15 to 0.9 eV too low.", "These further numbers aren't settled. A state at a charge of +2 isn't counted, since this method can't put a further, loosely held hole on the same footing as the trapped first one. If it is counted, then by r²SCAN's own states, at +2, +1, 0 and −1, without the trapped one, (+2/+1) lies 0.30 eV above the valence-band top.", "By this method a hole also traps itself in the perfect crystal, by 0.59 eV, so no more than the rest of its depth binds it to the defect.", "O₂ is taken as no richer than at 1000 K and 1 bar, and all else is at 0 K. With the Fermi level less than 2.62 eV below the conduction-band bottom its energy is below zero, so it would form until it had pushed the Fermi level back.", "Only the nearest neighbours are listed, so longer bonds may be left out. HSE06 often makes so wide a gap too narrow, by a few tenths of an eV or, in the widest, by over 2 eV, so levels may lie further from one edge or both than is given, and one just inside the true gap may be missed. The edges' error also passes into the formation energies of charged states, and of those with a shallow or localised carrier."]}, "run_times": {"this_property": ["Our DFT code, r²SCAN single point (24 atoms, 24 k-points): 7 s on 4 vCPUs (AMD EPYC 9R45).", "Our DFT code, HSE06 single point (24 atoms, 16 k-points): 37 s on 16 vCPUs (Intel Xeon).", "Our DFT code, r²SCAN single point with band energies (24 atoms, 54 k-points, bands at 4 k-points): 20 s on 4 vCPUs (Intel Xeon).", "Our DFT code, r²SCAN DFPT Γ-point phonons, permittivity and Born charges with their ground state (24 atoms, 24 k-points, further k-points of its own for the field's response): 2.5 min on 4 vCPUs (Intel Xeon 6975P-C).", "pydefect, finite-size charge corrections, 24 runs: 2 to 4 s each on 4 vCPUs (AMD EPYC), summing to 55 s.", "Its runs, timed or not, include those on the perfect crystal, and any on an element, but not those behind its hull of competing phases."]}}